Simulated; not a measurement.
{"formula": "Fe2MnAl", "space_group": "I4mm", "property": "surface energy and work function", "of": {"face": "(1 1 2)", "termination": "Fe2MnAl, with Fe2MnAl at 2.13 Å beneath it as cut"}, "method": {"name": "r²SCAN on a slab", "program": "dft", "known_error": "In our r²SCAN tests on four faces of Fe and Ni, work functions were 0.25 to 1.0 eV too low, and Fe's mean surface energy matched measurement; other magnets' are untested."}, "notes": ["The slab was started in the crystal's magnetic order, and no other was tried at the face.", "The surface stress is rough: in our test on one face of a metal, it went from 0.8 to 1.9 N/m with the mesh and the thickness.", "The moments are sizes, for each element's outermost atoms, however deep those lie. Each is within a sphere whose radius is about 0.4 of its atom's shortest bond, so a change in that bond at the face changes the value by that alone.", "The cut breaks 16.9 Fe–Al (2.64 to 2.65 Å), 16.9 Fe–Mn (2.63 to 2.66 Å), 8.4 Fe–Fe (2.56 Å) and 8.4 Mn–Al (2.56 Å) bonds per nm², for the two new faces together.", "The slab is bare and stoichiometric. A learned potential (PET-OMat) chose its cut and starting positions, from which r²SCAN relaxed it. A reconstruction may have been missed, and no other thickness was tried.", "The remaining notes are on the crystal's structure and ground state.", "r²SCAN puts the magnetic metals Cr, Fe and Co too low in energy beside many of their compounds, so one that has been made can seem unstable, most of all where that element is among its competing phases.", "A non-collinear magnetic order, of which none was calculated, may be lower.", "r²SCAN can give a metal moments that are too large, or that the real one lacks, and can choose the wrong order."], "caution": "The crystal's structure or ground state is in some doubt; see the notes after the results.", "values": {"surface_energy_J_per_m2": 1.9, "work_function_eV": 4.65, "tensile_surface_stress_averaged_over_directions_N_per_m": 1.2, "outer_atoms_move_out_from_slab_middle_A": {"Mn": 0.12, "Al": 0.15, "Fe": -0.11}, "moment_within_spheres_of_topmost_atoms_μB": {"Mn": 3.69, "Fe": 2.71}, "their_moment_within_spheres_in_the_crystal_μB": {"Mn": 3.38, "Fe": 2.53}}, "structure": {"cell": {"a": 3.622, "c": 7.716}, "sites": [["Fe", "4b", 0, 0.5, 0], ["Mn", "2a", 0, 0, 0.2472], ["Al", "2a", 0, 0, 0.7484]], "relaxed_in": "r²SCAN", "starting_structure": "a calculated one from the Materials Project", "slab": {"atoms": 40, "thickness_A": 10.7, "surface_cell": {"a": 5.12, "b": 9.26, "gamma": 90.0}}}, "ground_state": {"method": "r²SCAN", "program": "dft", "energy_above_hull_meV_per_atom": 80, "magnetic_order": "antiferromagnetic"}, "notes_on_the_results": {"notes": ["The remaining notes are on the crystal's structure and ground state.", "The crystal's structure is within 0.1 Å of space group I4/mmm.", "The crystal's relaxation began in space group Fm-3m with 4 atoms in the primitive cell, and didn't keep that symmetry.", "Another structure of this formula, one from the Materials Project in space group F-43m, lies 71 meV per atom below the crystal."]}, "run_times": {"this_property": ["The learned potential PET-OMat, first guess at the structure, which DFT may not use (8 atoms): 7 s on 4 vCPUs (AMD EPYC).", "The learned potential PET-OMat, screening and relaxations of candidate slabs, 3 runs (at most 96 atoms): from 28 s (1 face) to 3.1 min (13 faces) on 16 vCPUs, summing to 4.5 min.", "r²SCAN relaxation in a fixed cell, 7 runs (spin-polarised, cell with vacuum): from 2.2 min (16 atoms, 100 k-points, 4 steps) to 4.1 h (64 atoms, 30 k-points, 11 steps) on 16 vCPUs, summing to 4.8 h.", "r²SCAN single point, 10 runs (spin-polarised): from 71 s (8 atoms, 2,025 k-points) to 17 min (32 atoms, 105 k-points, cell with vacuum) on 16 vCPUs, summing to 58 min.", "r²SCAN single point (64 atoms, 60 k-points, spin-polarised, cell with vacuum): 20 min on 32 vCPUs (AMD EPYC).", "Together these used 104 vCPU-hours.", "These runs were for 7 cuts of its faces together."]}}